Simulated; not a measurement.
{"formula": "BaFeSi4O10", "space_group": "P4/ncc", "property": "the thermal expansion, the Grüneisen parameter, and the volume and bulk modulus when warm", "method": {"name": "quasi-harmonic phonons, starting from the crystal as relaxed in r²SCAN+U (U = 2.5 eV on Fe)", "program": "The DFT code; the learned potential PET-OMat", "settings": {"functional": "PBEsol", "axes": false}, "run_in": "PBEsol", "in_general": "Phonons at a few wavevectors are calculated with the crystal pulled and pushed, after relaxing it in the chosen functional. Grüneisen's relation gives the expansion, at the volume of 0 K. Further anharmonicity and magnetic disorder are left out. For 50 simple crystals at 300 K, PBEsol and r²SCAN were typically 5–10% off measurement, and one time in ten a quarter off (Adachi, 2009; Corruccini and Gniewek, 1961; others). The DFT code gives the forces and stresses. Our own scripts take the compliance and the phonons by finite differences, and sum over the modes. Learned potentials, on structures that they relaxed, usually guide the choice of wavevectors and swelling."}, "values": {"mean_linear_thermal_expansion_at_300_K_by_PBEsol_in_10⁻⁶/K": null, "mean_linear_thermal_expansion_from_300_to_1000_K_by_PBEsol_in_10⁻⁶/K": null, "mean_Grüneisen_parameter_at_300_K_by_PBEsol": null, "thermal_pressure_coefficient_at_300_K_by_PBEsol_in_MPa/K": null, "Reuss_bulk_modulus_at_300_K_by_PBEsol_in_GPa": null, "heat_capacity_at_constant_pressure_at_300_K_by_PBEsol_in_J/(K·mol_of_atoms)": null, "volume_at_300_K_with_vibrations_by_PBEsol_in_Å³_per_atom": null, "mean_linear_thermal_expansion_at_300_K_in_the_full_quasi-harmonic_approximation_by_PBEsol_in_10⁻⁶/K": null, "share_of_the_positive_part_of_the_expansion_at_300_K_that_modes_with_a_negative_Grüneisen_parameter_cancel_by_PBEsol_in_%": null}, "structure": {"origin_choice": 2, "cell": {"a": 7.553, "c": 16.181}, "sites": [["Ba", "4b", 0.75, 0.25, 0], ["Fe", "4c", 0.25, 0.25, 0.0926], ["Si", "16g", 0.0174, 0.0666, 0.3456], ["O", "8f", 0.529, 0.471, 0.25], ["O", "16g", 0.0035, 0.2204, 0.863], ["O", "16g", 0.0236, 0.1134, 0.0902]], "relaxed_in": "r²SCAN+U (U = 2.5 eV on Fe)", "starting_structure": "a measured one from the Crystallography Open Database"}, "notes_on_the_results": {"notes": ["Thermal expansion, quasi-harmonic to first order, in the DFT code with PBEsol, after relaxing the crystal again in that method, to 14.30 Å³ per atom. Its largest moment there is 3.30 μB, where r²SCAN+U gave 3.45. The expansion isn't settled, since in at least one of its runs a moment ended 1.6 μB from its value in the relaxed crystal, because either the moments are delicate or that run settled in another magnetic state."]}, "run_times": {"this_calculation": ["PBEsol single point, 80 runs (spin-polarised): from 20 s (64 atoms, 18 k-points) to 40 min (128 atoms, 16 k-points) on 16 vCPUs, summing to 15 h.", "PBEsol single point (128 atoms, 16 k-points, spin-polarised): 47 min on 32 vCPUs (AMD EPYC).", "PBEsol relaxation (64 atoms, 18 k-points, spin-polarised, 8 steps): 2.7 min on 16 vCPUs (AMD EPYC).", "The learned potential PET-OMat, relaxation, and quasi-harmonic phonons in supercells (64-atom unit cell): 9.5 min on 16 vCPUs (AMD EPYC).", "Together these used 261 vCPU-hours."]}}